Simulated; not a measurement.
{"step": "MoF6* + SiCl3* → MoF5* + SiCl3F*", "face": "Mo₃Si(110)", "about": "Part of a network of reactions for the thermal atomic layer deposition of Mo3Si on itself. The slab was cut from the crystal at rev-vdW-DF2's lattice (a = 4.891 Å), and is 6.7 Å thick, with its lowest 44% of atoms held and Si outermost. In rev-vdW-DF2 it had the lowest surface energy of 15 endings of 5 low-index faces that aren't polar, each in its smallest cell, at chemical potentials midway between those of the film's equilibria with its two neighbouring solids. In rev-vdW-DF2's tests of this slab with Cl, CO and an adatom, a finer k-mesh than the energies' moved an energy of adsorption by up to 0.008 eV (0.5%), a wider cell (where the site was the same) by 0.005 eV (0.3%), and more held layers by 0.05 eV (3.1%), where the percentages are of those energies' mean size.", "method": "Plane-wave PAW DFT in our DFT code. rev-vdW-DF2 made the structures and vibrations, from starts that learned potentials proposed, and r²SCAN+rVV10, optB88-vdW and RPBE are single points on those structures. optB88-vdW is close kin to rev-vdW-DF2, so their agreement shows little, and RPBE has no dispersion, so it binds large fragments too weakly. A star marks what is adsorbed. Each fragment is alone in its cell on a clean face, where a film that grows is crowded and rough. Energies are electronic, with no zero-point energy unless they say so. The slab is Mo72Si36, with its lowest 48 atoms held, in a cell of 2.03 nm² by 25 Å, with a dipole correction. Its k-mesh is 2×2 shifted for structures and 2×2 shifted for energies, which are extrapolated from a Gaussian smearing of 0.2 eV. Each energy had a search for lower electronic states. rev-vdW-DF2's also tested for a magnet, and the other methods have spin only where it found one. Wavenumbers are with the slab held still, so by the reduced mass the stretch of a bond to one of its atoms is too low, by up to about half where that atom is much the lighter. Reactants and products are each at their lowest found, and apart, from runs that aren't among those timed here. For a metal complex that any cycle doses, a whole silane, H2, O2, O3 and N2O, that is only among the forms in which it lands from the gas. Atoms count as bonded within 1.22 times the sum of their covalent radii plus 0.1 Å, and hollows of different stacking aren't told apart.", "search": "The learned potential PET-MAD began 18 scans and 40 guesses with the bonds half made, and refined the lowest, which it also tried at 24 other places. Another learned potential climbed from 32 copies of the lowest tops. DFT tried 2 of the lowest paths, and a lower one may exist. Moves between sites and conformers are taken to be faster than the step. One calculator jumped between all these structures, which is the likely cause of any warning on its trajectory's energy.", "known_errors": ["Against 15 barriers of small molecules on Ru, Rh, Ir and NiAl, derived from measurements (three are those of functionals that match molecular beams, one of them RPBE), the mean absolute error was 0.41 eV (46% of the mean size) in rev-vdW-DF2, 0.50 (55%) in r²SCAN+rVV10, 0.35 (39%) in optB88-vdW and 0.16 (18%) in RPBE. On average rev-vdW-DF2 put the 7 from the gas 0.56 eV (77%) too low, the 5 splittings on the surface 0.29 eV (31%) too low and the 3 recombinations 0.28 eV (22%) too high. In rev-vdW-DF2, 29 differences between them of over 0.2 eV (0.87 on average) were 58% off, and 86% had the right sign. So rev-vdW-DF2 missed our pass mark (0.2 eV and 25%, with differences under 50% off and 85% right in sign). RPBE met it. Trends between faces are barely tested. No measured case had a halogen, a precursor or a large ligand, or was on Mo or a silicide.", "In all 26 whole reactions that were checked against tabulated enthalpies (of metal halides, carbonyls and RuO₄), all four methods put the way from the gaseous precursor to the film too far uphill, by a mean 1.6 to 1.9 eV a molecule (47% to 57% of the mean size). Their spread doesn't show this error, and how it's shared among the steps is unknown.", "A random 162 steps were searched again on PET-MAD alone, about three times as hard and from another seed. In rev-vdW-DF2 its top was over 0.1 eV lower (about 14% of a typical barrier) in 24, and that much higher in 11. Only 10 of the lower ones were converged saddles that lead to the products, and those were at most 0.5 eV lower.", "As a test of the program alone, VASP made r²SCAN+rVV10 single points on the same structures for 1099 steps of smaller fragments without spin. Its barriers differed from our DFT code's by a mean 0.004 eV (0.6% of their mean size), and by at most 0.03."], "outcome": "The top is a saddle that was converged on DFT's forces, with a negative curvature along its mode. DFT relaxations from its two sides gave the structures before and after it. Those could stop at 0.05 eV/Å, so either may be a shelf and no true minimum. It's the highest point of a path of several stages, not all of which DFT followed.", "top_above_the_reactants_eV": {"rev-vdW-DF2": 0.96, "r²SCAN+rVV10": 0.98, "optB88-vdW": 1.04, "RPBE": 1.74, "range": "0.78 eV, 66% of their mean size (0.08 eV without RPBE)"}, "reaction_energy_eV": {"rev-vdW-DF2": -0.42, "r²SCAN+rVV10": -0.41, "optB88-vdW": -0.3, "RPBE": -0.13, "range": "0.29 eV, 92% of their mean size (0.12 eV without RPBE)", "signs": "agree"}, "rates": {"about": "By transition-state theory, at kT/h over the highest in free energy of the top and the two sides, with no tunnelling, diffusion or count of equivalent paths. Where two fragments meet, a constant is per site, and is to be multiplied by both coverages. The adsorbate's atoms vibrate harmonically on a rigid slab, with imaginary modes and those under 50 cm⁻¹ raised to that, which understates the entropy of what is loosely bound.", "°C": [200, 300, 400], "forward": {"rev-vdW-DF2_zero_point_change_to_the_top_eV": 0.03, "rev-vdW-DF2_prefactor_over_the_top_at_300_°C_per_s": "8.7e+10", "log10_rate_constant_per_s": {"rev-vdW-DF2": [0.4, 2.2, 3.5], "r²SCAN+rVV10": [0.2, 2.0, 3.3], "optB88-vdW": [-0.4, 1.5, 2.9], "RPBE": [-7.9, -4.6, -2.4], "range": [8.3, 6.8, 5.9], "range_without_RPBE": [0.8, 0.7, 0.6]}}, "backward": {"rev-vdW-DF2_zero_point_change_to_the_top_eV": -0.03, "rev-vdW-DF2_prefactor_over_the_top_at_300_°C_per_s": "5.6e+11", "log10_rate_constant_per_s": {"rev-vdW-DF2": [-2.6, -0.1, 1.7], "r²SCAN+rVV10": [-2.8, -0.2, 1.6], "optB88-vdW": [-2.2, 0.2, 2.0], "RPBE": [-7.9, -4.4, -2.0], "range": [5.7, 4.6, 4.0], "range_without_RPBE": [0.6, 0.4, 0.4]}}}, "in_rev-vdW-DF2": {"apart": {"MoF6*": "F to 1 Si (×2); F to 1 Mo", "SiCl3*": "Si to 1 Mo; Cl to 1 Mo", "MoF5*": "Mo to 3 Mo and 3 Si; F to 1 Mo; F to 1 Si (×3)", "SiCl3F*": "no bond to the slab"}, "along_the_path": {"before": {"eV_against_the_top_on_the_structures_mesh": -0.18, "parting_Mo1–F2_Å": 1.87, "forming_F2–Si9_Å": 3.37, "bonded": "Mo to 2 Mo and 1 Si; F to 1 Si; F to 1 Mo (×2); Cl to 1 Mo (×2); Si to 1 Si"}, "top": {"eV_against_the_top_on_the_structures_mesh": 0.0, "parting_Mo1–F2_Å": 1.94, "forming_F2–Si9_Å": 2.41, "bonded": "Mo to 2 Mo and 1 Si; F to 1 Si; F to 1 Mo (×2); Cl to 1 Mo (×2); Si to 1 Si"}, "after": {"eV_against_the_top_on_the_structures_mesh": -0.22, "parting_Mo1–F2_Å": 2.18, "forming_F2–Si9_Å": 1.75, "bonded": "Mo to 2 Mo and 2 Si; F to 1 Si; F to 1 Mo (×2); Cl to 1 Mo (×2); Si to 1 Si"}}, "at_the_top": {"bonds_to_the_slab_Å": {"Mo1–Si(s)": [2.94], "Mo1–Mo(s)": [3.13, 3.27], "F3–Si(s)": [1.72], "F5–Mo(s)": [2.11], "F6–Mo(s)": [2.12], "Cl8–Mo(s)": [2.54], "Si9–Si(s)": [2.45], "Cl10–Mo(s)": [2.69]}, "own_bonds_Å": {"Mo1–F2": 1.94, "Mo1–F3": 2.24, "Mo1–F4": 1.86, "Mo1–F5": 2.07, "Mo1–F6": 2.03, "Mo1–F7": 1.89, "Cl8–Si9": 2.24, "Si9–Cl10": 2.18, "Si9–Cl11": 2.07}, "bader_charge_e": -2.0, "bader_charges_e": {"Mo1": 2.25, "F2": -0.64, "F3": -0.84, "F4": -0.55, "F5": -0.69, "F6": -0.68, "F7": -0.59, "Cl8": -0.67, "Si9": 1.75, "Cl10": -0.66, "Cl11": -0.68}, "work_function_eV": {"clean": 4.7, "with_it": 5.43}, "d_band_centre_of_the_bonded_atoms_when_clean_eV": -0.28, "moment_of_the_cell_μB": 1.29, "largest_move_of_a_slab_atom_Å": 0.11, "wavenumbers_cm-1": "98i 40 47 61 83 90 94 106 118 133 145 156 173 180 196 207 213 227 240 253 279 294 316 377 389 405 412 431 478 515 539 599 638", "structure_Å": "Mo1 0.00 0.00 2.27; F2 -0.30 1.66 3.23; F3 -2.17 0.24 1.75; F4 -0.86 -0.73 3.75; F5 1.29 1.43 1.51; F6 -0.44 -1.87 1.60; F7 1.69 -0.64 2.84; Cl8 -0.70 6.07 2.00; Si9 -0.23 3.91 2.37; Cl10 -2.30 3.24 2.15; Cl11 0.35 4.18 4.34; Mo(s) -0.40 -1.69 -0.51; Mo(s) 0.71 1.24 -0.52; Si(s) -1.89 0.45 0.06; Mo(s) -0.94 5.95 -0.53; Si(s) 0.51 3.81 0.04; Mo(s) -2.05 2.97 -0.51"}}, "notes": ["MoF6* is taken as it lands from the gas, with no full bond from its Mo to the slab. A form with one may be much lower, and may be the one in which it lands on another face.", "SiCl3F* is taken as it lands from the gas, with no full bond from its Si to the slab. A form with one may be much lower, and may be the one in which it lands on another face.", "Whatever has over nine atoms other than H is in a wider cell than the rest. Each energy is taken against its own cell's clean slab."], "run_times": ["a search for a fragment's poses with the learned potential PET-MAD (115 atoms): 1,091 s on 16 vCPUs (AMD EPYC).", "a search for a step's saddles with the learned potential PET-MAD (119 atoms): 4,183 s on 16 vCPUs (AMD EPYC).", "rev-vdW-DF2 search for a saddle and its ends in our DFT code, with the learned potential PET-MAD choosing the steps, 2 runs (119 atoms): 3,310 to 19,426 s each on 16 vCPUs (AMD EPYC).", "rev-vdW-DF2 relaxation of a slab in our DFT code (108 atoms): 55 s on 16 vCPUs (AMD EPYC).", "rev-vdW-DF2 single point on a slab in our DFT code, with a search for lower electronic states, 3 runs (108 to 119 atoms): 33 to 428 s each on 16 vCPUs (AMD EPYC).", "r²SCAN+rVV10 single point on a slab in our DFT code, with a search for lower electronic states, 2 runs (108 to 119 atoms): 122 to 377 s each on 16 vCPUs (AMD EPYC).", "optB88-vdW single point on a slab in our DFT code, with a search for lower electronic states, 2 runs (108 to 119 atoms): 48 to 233 s each on 16 vCPUs (AMD EPYC).", "RPBE single point on a slab in our DFT code, with a search for lower electronic states, 2 runs (108 to 119 atoms): 31 to 164 s each on 16 vCPUs (AMD EPYC).", "searches for saddles and their ends with a learned potential, and not DFT (119 atoms): 12 s on one shared H100.", "rev-vdW-DF2 force constants of an adsorbate by finite differences in our DFT code, 2 runs (119 atoms): 1,412 to 1,811 s each on 16 vCPUs (AMD EPYC)."]}